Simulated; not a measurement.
{"formula": "C17H18N2O", "space_group": "P2_1", "property": "electric field gradients and quadrupole couplings", "method": {"name": "r²SCAN+rVV10", "program": "dft", "known_error": "In our tests on 74 crystals, 83 quadrupole couplings of various elements lay typically 10% from the measured ones, and within 25% four times in five, though small ones can be far off."}, "notes": ["The gradients are for atoms at rest. Vzz is the tensor's principal value of largest size. A coupling is the size of eQVzz/h, for the isotope's tabulated quadrupole moment Q (Stone, IAEA, INDC(NDS)-0833, 2021). A site's number counts its element's sites in the structure's order.", "Our tests had no ²H, and no ¹⁴N in a molecule. Where water or a CH₃, NH₃ or NH₄ group turns, a measured coupling is an average, and can be far smaller.", "The remaining notes are on the crystal's structure and ground state.", "In a crystal of molecules, the gap in r²SCAN+rVV10 was typically 35 to 45% narrower than by G₀W₀ in our tests."], "caution": "Some of these results are doubtful; see the notes after them.", "values": {"sites": {"C1": {"Vzz_1e21_V_per_m2": 2.13, "asymmetry": 0.21}, "C2": {"Vzz_1e21_V_per_m2": 3.76, "asymmetry": 0.51}, "C3": {"Vzz_1e21_V_per_m2": 0.89, "asymmetry": 0.88}, "C4": {"Vzz_1e21_V_per_m2": 2.78, "asymmetry": 0.34}, "C5": {"Vzz_1e21_V_per_m2": 2.87, "asymmetry": 0.1}, "C6": {"Vzz_1e21_V_per_m2": 2.92, "asymmetry": 0.1}, "C7": {"Vzz_1e21_V_per_m2": 2.92, "asymmetry": 0.22}, "C8": {"Vzz_1e21_V_per_m2": 2.54, "asymmetry": 0.4}, "C9": {"Vzz_1e21_V_per_m2": 1.04, "asymmetry": 0.97}, "C10": {"Vzz_1e21_V_per_m2": 2.73, "asymmetry": 0.29}, "C11": {"Vzz_1e21_V_per_m2": 3.19, "asymmetry": 0.01}, "C12": {"Vzz_1e21_V_per_m2": 2.77, "asymmetry": 0.24}, "C13": {"Vzz_1e21_V_per_m2": 2.92, "asymmetry": 0.19}, "C14": {"Vzz_1e21_V_per_m2": 3.07, "asymmetry": 0.1}, "C15": {"Vzz_1e21_V_per_m2": 2.9, "asymmetry": 0.2}, "C16": {"Vzz_1e21_V_per_m2": 3.01, "asymmetry": 0.16}, "C17": {"Vzz_1e21_V_per_m2": 3.14, "asymmetry": 0.03}, "H1": {"Vzz_1e21_V_per_m2": 2.89, "asymmetry": 0.23, "isotope": "2H", "quadrupole_coupling_size_MHz": 0.2, "highest_NQR_line_MHz": 0.161}, "H2": {"Vzz_1e21_V_per_m2": 2.5, "asymmetry": 0.04, "isotope": "2H", "quadrupole_coupling_size_MHz": 0.173, "highest_NQR_line_MHz": 0.131}, "H3": {"Vzz_1e21_V_per_m2": 2.55, "asymmetry": 0.07, "isotope": "2H", "quadrupole_coupling_size_MHz": 0.176, "highest_NQR_line_MHz": 0.135}, "H4": {"Vzz_1e21_V_per_m2": 2.83, "asymmetry": 0.06, "isotope": "2H", "quadrupole_coupling_size_MHz": 0.196, "highest_NQR_line_MHz": 0.15}, "H5": {"Vzz_1e21_V_per_m2": 2.77, "asymmetry": 0.03, "isotope": "2H", "quadrupole_coupling_size_MHz": 0.192, "highest_NQR_line_MHz": 0.145}, "H6": {"Vzz_1e21_V_per_m2": 2.8, "asymmetry": 0.02, "isotope": "2H", "quadrupole_coupling_size_MHz": 0.193, "highest_NQR_line_MHz": 0.146}, "H7": {"Vzz_1e21_V_per_m2": 2.85, "asymmetry": 0.07, "isotope": "2H", "quadrupole_coupling_size_MHz": 0.197, "highest_NQR_line_MHz": 0.151}, "H8": {"Vzz_1e21_V_per_m2": 2.9, "asymmetry": 0.06, "isotope": "2H", "quadrupole_coupling_size_MHz": 0.2, "highest_NQR_line_MHz": 0.153}, "H9": {"Vzz_1e21_V_per_m2": 2.81, "asymmetry": 0.06, "isotope": "2H", "quadrupole_coupling_size_MHz": 0.194, "highest_NQR_line_MHz": 0.148}, "H10": {"Vzz_1e21_V_per_m2": 2.85, "asymmetry": 0.07, "isotope": "2H", "quadrupole_coupling_size_MHz": 0.197, "highest_NQR_line_MHz": 0.151}, "H11": {"Vzz_1e21_V_per_m2": 2.86, "asymmetry": 0.05, "isotope": "2H", "quadrupole_coupling_size_MHz": 0.198, "highest_NQR_line_MHz": 0.151}, "H12": {"Vzz_1e21_V_per_m2": 2.78, "asymmetry": 0.03, "isotope": "2H", "quadrupole_coupling_size_MHz": 0.192, "highest_NQR_line_MHz": 0.146}, "H13": {"Vzz_1e21_V_per_m2": 2.91, "asymmetry": 0.06, "isotope": "2H", "quadrupole_coupling_size_MHz": 0.201, "highest_NQR_line_MHz": 0.154}, "H14": {"Vzz_1e21_V_per_m2": 2.92, "asymmetry": 0.07, "isotope": "2H", "quadrupole_coupling_size_MHz": 0.202, "highest_NQR_line_MHz": 0.155}, "H15": {"Vzz_1e21_V_per_m2": 2.79, "asymmetry": 0.01, "isotope": "2H", "quadrupole_coupling_size_MHz": 0.193, "highest_NQR_line_MHz": 0.145}, "H16": {"Vzz_1e21_V_per_m2": 2.68, "asymmetry": 0.02, "isotope": "2H", "quadrupole_coupling_size_MHz": 0.185, "highest_NQR_line_MHz": 0.14}, "H17": {"Vzz_1e21_V_per_m2": 2.89, "asymmetry": 0.05, "isotope": "2H", "quadrupole_coupling_size_MHz": 0.2, "highest_NQR_line_MHz": 0.152}, "H18": {"Vzz_1e21_V_per_m2": 2.94, "asymmetry": 0.05, "isotope": "2H", "quadrupole_coupling_size_MHz": 0.203, "highest_NQR_line_MHz": 0.155}, "O": {"Vzz_1e21_V_per_m2": -14.9, "asymmetry": 0.25, "isotope": "17O", "quadrupole_coupling_size_MHz": 9.22, "highest_NQR_line_MHz": 2.73}, "N1": {"Vzz_1e21_V_per_m2": -8.76, "asymmetry": 0.73, "Vzz_axis": "at 86° to the line to its nearest atom, an H", "isotope": "14N", "quadrupole_coupling_size_MHz": 4.33, "highest_NQR_line_MHz": 4.04}, "N2": {"Vzz_1e21_V_per_m2": -13.6, "asymmetry": 0.44, "Vzz_axis": "at 78° to its shortest bond (to N)", "isotope": "14N", "quadrupole_coupling_size_MHz": 6.72, "highest_NQR_line_MHz": 5.78}}}, "structure": {"cell": {"a": 8.869, "b": 8.351, "c": 9.739, "beta": 112.91}, "sites": [["C", "2a", 0.0109, 0, 0.3199], ["C", "2a", 0.0773, 0.0845, 0.9951], ["C", "2a", 0.1107, 0.047, 0.483], ["C", "2a", 0.1488, 0.5863, 0.7537], ["C", "2a", 0.1506, 0.7509, 0.779], ["C", "2a", 0.2681, 0.6858, 0.4406], ["C", "2a", 0.2665, 0.5208, 0.4181], ["C", "2a", 0.288, 0.9719, 0.3536], ["C", "2a", 0.292, 0.0356, 0.5022], ["C", "2a", 0.2964, 0.7916, 0.342], ["C", "2a", 0.291, 0.4581, 0.2961], ["C", "2a", 0.2967, 0.5044, 0.7952], ["C", "2a", 0.2979, 0.8329, 0.8423], ["C", "2a", 0.3197, 0.5626, 0.1976], ["C", "2a", 0.3241, 0.7265, 0.2214], ["C", "2a", 0.4441, 0.5865, 0.8595], ["C", "2a", 0.4455, 0.7504, 0.8833], ["H", "2a", 0.0055, 0.8839, 0.0725], ["H", "2a", 0.014, 0.3701, 0.6874], ["H", "2a", 0.0175, 0.0284, 0.8848], ["H", "2a", 0.0345, 0.8131, 0.7486], ["H", "2a", 0.0792, 0.1689, 0.5028], ["H", "2a", 0.0821, 0.9684, 0.559], ["H", "2a", 0.2482, 0.7307, 0.5367], ["H", "2a", 0.2455, 0.4413, 0.497], ["H", "2a", 0.2845, 0.3301, 0.2756], ["H", "2a", 0.2961, 0.3757, 0.7783], ["H", "2a", 0.2981, 0.9614, 0.8593], ["H", "2a", 0.3494, 0.1535, 0.523], ["H", "2a", 0.3367, 0.5173, 0.1004], ["H", "2a", 0.3473, 0.8053, 0.1434], ["H", "2a", 0.3646, 0.9595, 0.5951], ["H", "2a", 0.3829, 0.0265, 0.3235], ["H", "2a", 0.4383, 0.3114, 0.0661], ["H", "2a", 0.4407, 0.0231, 0.1078], ["O", "2a", 0.1419, 0.2175, 0.0119], ["N", "2a", 0.0707, 0.9887, 0.1029], ["N", "2a", 0.127, 0.0393, 0.2508]], "relaxed_in": "r²SCAN+rVV10", "starting_structure": "a measured one from the Crystallography Open Database"}, "ground_state": {"method": "r²SCAN+rVV10", "program": "dft", "energy_above_hull_meV_per_atom": 181, "magnetic_order": "none"}, "notes_on_the_results": {"notes": ["By Löwdin's projections, N1's p orbital along the axis of Vzz holds 1.60 electrons, and the two across it 1.18 each on average; N2's p orbital along the axis of Vzz holds 1.69 electrons, and the two across it 1.06 each on average. These counts move charge from anions to cations, so they compare only between sites with like neighbours, and to about 0.03 electron. In our tests such counts followed large changes of a gradient, but not always those of about 10%.", "Where the asymmetry is near 1, Vzz's sign and axis say little."]}, "run_times": {"this_property": ["r²SCAN+rVV10 single point with electric field gradients (76 atoms, 60 k-points): 18 s on 16 vCPUs (AMD EPYC).", "r²SCAN+rVV10 single point (76 atoms, 60 k-points): 72 s on 16 vCPUs (Intel Xeon).", "Together these used 24 vCPU-minutes."]}}